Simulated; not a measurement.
{"formula": "BaYPdSe3", "space_group": "Pnma", "property": "Bader charges", "method": {"name": "r²SCAN+rVV10, with Bader's analysis of the density", "program": "our DFT code", "known_error": "In our tests on over 100 crystals, our DFT code's and VASP's mean charges of an element differed by 0.01 e in the median, and by about 0.3 e at most, in perchlorates, where our DFT code's match a calculation with all the electrons."}, "notes": ["Sites are numbered by element in the order of the structure's list, and are given only where an element's atoms differ by 0.05 e or more.", "A Bader charge is not an oxidation state: in a salt it's usually smaller, and in an alloy it also counts how the atoms share the space.", "Our own script averages the atoms' charges, and gives any maximum of the density on a bond between two like atoms of a non-metal or metalloid to those atoms.", "Electrons between the atoms, as in an electride, count as an atom's unless the density has a maximum there."], "structure": {"cell": {"a": 14.128, "b": 4.212, "c": 10.764}, "sites": [["Ba", "4c", 0.2298, 0.25, 0.0435], ["Y", "4c", 0.0247, 0.25, 0.3325], ["Pd", "4c", 0.0067, 0.25, 0.9175], ["Se", "4c", 0.0989, 0.25, 0.5768], ["Se", "4c", 0.3508, 0.25, 0.7581], ["Se", "4c", 0.4052, 0.25, 0.3809]], "relaxed_in": "r²SCAN+rVV10", "starting_structure": "a calculated one from the Open Quantum Materials Database"}, "values": {"mean_charges_e": {"Ba": 1.44, "Y": 1.94, "Pd": -0.05, "Se": -1.11}, "charges_of_unlike_sites_e": {"Se1": -1.35, "Se2": -1.28, "Se3": -0.7}, "mean_basin_volumes_Å3": {"Ba": 26.8, "Y": 15.1, "Pd": 19.4, "Se": 33.0}}, "ground_state": {"method": "r²SCAN+rVV10", "program": "our DFT code", "energy_above_hull_meV_per_atom": 48, "magnetic_order": "none"}, "run_times": {"this_property": ["Our DFT code, r²SCAN+rVV10 single point with Bader charges (24 atoms, 144 k-points): 61 s on 16 vCPUs (Intel Xeon)."]}}